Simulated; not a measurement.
{"formula": "Ba2Ga5Sn3", "space_group": "C2/c", "property": "band gap", "method": {"name": "HSE06, without phonons or spin–orbit coupling", "program": "dft", "known_error": "In our tests HSE06 closed several narrow gaps, of up to 0.3 eV, and an optical one of 0.75 eV. A zero can also be false where the real crystal has a lower symmetry."}, "notes": ["The remaining notes are on the crystal's structure and ground state.", "r²SCAN puts grey tin, the reference for Sn, about 0.1 eV per atom too far below white tin, the metal (against the real difference in Mehl et al., arXiv:2010.07168). So a metal's formation energy can be about 0.1 eV too high for each Sn atom, as our fit to measured intermetallics also finds, with a wide scatter. That changes its energy above the hull only where elemental Sn is a competing phase."], "values": {"band_gap_eV": 0.0, "band_gap_with_spin_orbit_eV": null}, "structure": {"cell": {"a": 15.46, "b": 10.582, "c": 7.027, "beta": 114.66}, "sites": [["Ba", "8f", 0.1268, 0.2431, 0.126], ["Ga", "4e", 0, 0.0048, 0.25], ["Ga", "8f", 0.1342, 0.3815, 0.6368], ["Ga", "8f", 0.2417, 0.4959, 0.9938], ["Sn", "4e", 0, 0.496, 0.25], ["Sn", "8f", 0.1273, 0.1231, 0.6261]], "relaxed_in": "r²SCAN", "starting_structure": "a calculated one from the Alexandria database"}, "ground_state": {"method": "r²SCAN", "program": "dft", "energy_above_hull_meV_per_atom": 25, "band_gap_eV": 0.0, "band_gap_with_spin_orbit_eV": 0.0, "magnetic_order": "none"}, "notes_on_the_results": {"notes": ["HSE06 with spin–orbit coupling wasn't run, since so plain a metal would have no gap with it either."]}, "run_times": {"this_property": ["HSE06 single point with band energies (20 atoms, 36 k-points, bands at 13 k-points): 91 s on 32 vCPUs (Intel Xeon)."]}}